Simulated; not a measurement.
{"material": "amorphous SiO₂/largely crystalline HfO₂ with an oxide layer of 75% Ba and 25% Tb", "family": "dipole layers between amorphous silica and largely crystalline hafnia", "design": {"dopant": "Tb", "codopant": "Ba", "share": 75}, "added_cations_1e14_per_cm2": {"Ba": 5.44, "Tb": 1.81}, "method": "Learned potentials made this structure. NEP89 quenched the two films, and PET-MAD relaxed them, and then, with every mass set to 25 u, melted the middle of the stack at 5000 K, held it at 3200 K for 4.5 ps, cooled it to 1400 K in 9 ps and then to 100 K, and relaxed it. r²SCAN in our DFT code at 500 eV (PAW, Γ point, dipole correction) then relaxed it for up to 12 steps, towards 0.12 eV/Å. Atoms tagged 0 stayed where the potentials put them, and those tagged 2 moved as one body. The undoped stacks' and crystalline oxides' values were calculated beforehand in our DFT code, with the same PAW files. A threshold shift is the vacuum step of a blank, which is the same stack with a layer of HfO₂, less this stack's. The learned potential is poor for open 4f shells, so it melted Y in place of Tb, and only the DFT relaxation tells the two apart. There Tb is trivalent, with its 4f electrons held in the core, so their levels are left out of the gap.", "check_against_measurements": "This method missed its check: for six elements, differences between mean shifts were 0.32 V off, where 0.25 was allowed and predicting no change gives 0.44. That supports a large change's direction, and not its size. The other quantities are unchecked. No measured shift was compared for Ba. No measured shift was compared for Tb.", "limits": "There is no silicon channel, gate metal or fixed charge, and the layer was put at the interface by hand. The potentials have no explicit long-range electrostatics. PET-MAD's energies favour large dipoles more than r²SCAN's do, so it probably exaggerates differences between layers. The slab's free faces can set its gap. The melt's height is fixed by an assumed volume for each oxide, which the added thickness mostly repeats.", "note": "This is one small glass. Its step scatters from glass to glass by 0.6 to 1.2 V, depending on the layer, so only the mean of many is a prediction. A state's shares are as our DFT code divides it among the atoms, and another division would give other shares.", "caution": "Some of these results are doubtful; see the notes after them.", "zero_of_the_shifts": "The blank only adds HfO₂ to HfO₂, which should shift nothing, yet its vacuum step lies 0.26 ± 0.05 V from that of the stack with no layer, for an unknown cause. So the zero of these shifts is unsure by about that much, and those from the blank were mostly more negative than the measured ones.", "threshold_shift_of_all_cells_V": {"mean": -1.059, "standard_error": 0.084, "cells": 127, "mean_from_the_stack_with_no_layer": -0.798}, "r2SCAN": {"vacuum_step_hafnia_less_silica_eV": -0.317, "slab_gap_eV": 2.901, "highest_filled_state_shares": {"O": 0.94, "Si": 0.0, "Hf": 0.03, "Tb": 0.0, "Ba": 0.03}, "lowest_empty_state_shares": {"O": 0.57, "Si": 0.41, "Hf": 0.0, "Tb": 0.0, "Ba": 0.01}, "threshold_shift_V": -1.254, "largest_force_left_eV_per_angstrom": 0.086, "dopants": {"Ba": {"effective_coordination_number": 5.82, "oxygen_bond_angstrom": 2.699, "share_of_its_oxygens_on_Si": 0.54, "share_of_its_oxygens_on_Hf": 0.5}, "Tb": {"effective_coordination_number": 4.86, "oxygen_bond_angstrom": 2.28, "share_of_its_oxygens_on_Si": 0.73, "share_of_its_oxygens_on_Hf": 0.36}}, "Si_O_Si_bridges": 40, "oxygens_on_one_Si": 15, "O_O_bonds": 0}, "structure_from_the_learned_potentials": {"cell_angstrom": [10.5, 10.5, 30.0], "elements": "O Si Si O O Si Si O O Si O O O O O O Si Si O O O O O Si O O O O O Si O O Si Si Si O O O O O Si O Si O O Si O Si O O O O O O Si Si Si O Si O Si O O O O O Si Si Si O O O O O O O Hf O O Hf Hf O Hf O Hf O O Hf O O O Hf O O Hf O Hf O O Hf O O O O Hf O O O Hf Hf O O O Hf O Hf O Hf O O O Hf O Hf O Hf O O O Hf O O Hf O O Hf O Hf O O O Hf O O Tb Ba O O O O O Tb Ba O O Ba Ba O O Ba Ba", "tags": "01110110100100100000110011110000010110001101001101000110001101001101100012212112121121211212222111121122221221122221211121122112121112212211212211111111111111111", "positions_angstrom": [[3.617, 1.126, 7.594], [1.308, 1.808, 10.918], [0.658, 4.014, 12.882], [8.117, 1.107, 10.488], [2.63, 7.328, 5.767], [8.877, 5.928, 15.748], [3.595, 0.881, 14.109], [6.095, 4.151, 6.004], [9.828, 0.61, 14.273], [1.507, 3.139, 6.39], [9.418, 0.23, 6.221], [1.321, 7.972, 9.911], [2.141, 4.634, 6.151], [0.182, 6.115, 6.213], [6.08, 2.833, 10.394], [10.441, 2.784, 6.058], [6.279, 2.517, 6.194], [1.749, 6.162, 6.543], [7.219, 9.412, 7.073], [8.988, 1.961, 8.144], [4.175, 10.055, 13.374], [1.141, 0.829, 12.175], [2.459, 2.173, 5.493], [8.832, 9.543, 7.174], [10.394, 5.329, 15.771], [4.474, 8.642, 11.139], [9.577, 7.487, 11.201], [4.366, 1.838, 17.881], [9.32, 8.074, 6.777], [2.61, 7.685, 8.863], [4.846, 8.746, 6.534], [6.202, 2.205, 7.793], [6.778, 5.261, 6.995], [0.732, 1.103, 13.72], [9.443, 6.507, 7.149], [0.197, 1.295, 9.898], [7.258, 2.307, 12.77], [1.699, 2.822, 7.985], [9.465, 6.393, 8.78], [7.808, 2.2, 5.743], [4.92, 2.44, 16.412], [5.723, 6.266, 11.032], [3.26, 8.761, 6.31], [2.014, 0.507, 14.544], [5.09, 1.649, 5.478], [9.194, 1.832, 6.519], [2.744, 1.75, 10.124], [5.277, 9.577, 12.257], [9.324, 9.931, 8.672], [8.302, 6.097, 17.294], [3.969, 6.852, 9.176], [2.619, 8.9, 7.788], [6.53, 4.688, 8.494], [3.634, 2.226, 13.289], [6.842, 1.666, 11.369], [3.077, 2.262, 8.621], [6.088, 8.315, 7.44], [6.265, 6.781, 6.95], [10.322, 7.325, 9.885], [1.184, 3.353, 11.435], [3.602, 1.123, 5.963], [5.795, 0.438, 11.489], [8.343, 5.433, 6.65], [1.749, 6.509, 8.151], [9.613, 4.375, 12.858], [6.815, 0.891, 18.722], [5.746, 3.326, 8.871], [9.238, 0.938, 9.365], [5.151, 7.479, 10.205], [5.972, 8.356, 9.073], [3.092, 10.142, 5.46], [4.138, 3.494, 8.721], [6.577, 4.33, 18.708], [0.267, 7.888, 22.516], [0.316, 9.639, 24.471], [9.583, 9.455, 20.247], [1.682, 9.638, 22.996], [4.285, 3.808, 15.858], [6.731, 9.744, 20.925], [6.931, 2.631, 23.015], [0.388, 7.93, 20.396], [5.52, 0.886, 22.526], [7.936, 2.618, 18.15], [4.154, 2.4, 20.472], [9.522, 4.382, 24.107], [1.146, 2.709, 20.812], [8.375, 9.635, 24.536], [0.156, 4.54, 20.391], [1.325, 4.482, 18.825], [8.042, 4.381, 22.728], [1.78, 0.933, 19.062], [6.931, 6.132, 23.014], [3.118, 9.636, 24.531], [8.376, 6.135, 24.536], [1.682, 2.637, 22.994], [9.325, 1.242, 19.133], [5.584, 8.055, 20.301], [3.835, 4.533, 19.176], [9.081, 2.596, 16.605], [6.934, 9.633, 23.01], [1.51, 9.569, 20.947], [4.6, 9.807, 19.502], [5.561, 2.631, 24.487], [5.515, 4.38, 22.528], [1.681, 6.138, 22.996], [2.797, 7.888, 22.712], [9.496, 6.351, 20.383], [8.045, 7.883, 22.723], [9.521, 7.884, 24.106], [5.386, 4.136, 20.374], [6.458, 6.034, 20.801], [5.516, 7.877, 22.528], [8.375, 2.631, 24.54], [9.523, 0.884, 24.105], [5.562, 6.129, 24.487], [4.267, 10.114, 17.434], [0.265, 4.386, 22.515], [5.539, 0.937, 20.352], [8.988, 9.524, 17.272], [1.095, 7.563, 18.608], [0.318, 2.637, 24.472], [2.638, 2.757, 18.901], [6.713, 2.628, 20.872], [4.264, 4.385, 24.108], [5.56, 9.633, 24.477], [2.569, 6.173, 18.745], [1.57, 6.154, 20.86], [2.799, 0.885, 22.71], [9.006, 4.029, 19.379], [4.264, 7.884, 24.108], [4.27, 7.141, 19.184], [7.179, 7.885, 19.096], [0.367, 0.734, 20.38], [2.795, 4.39, 22.712], [0.317, 6.135, 24.473], [8.125, 9.813, 18.928], [0.27, 0.891, 22.514], [4.265, 0.884, 24.107], [2.749, 6.097, 16.773], [1.994, 2.734, 17.036], [8.048, 0.884, 22.72], [7.936, 5.861, 19.209], [3.118, 2.636, 24.523], [3.118, 6.138, 24.528], [1.963, 4.336, 15.688], [5.467, 6.186, 16.641], [5.584, 8.929, 16.699], [1.843, 4.962, 13.404], [6.454, 8.749, 12.934], [0.672, 2.749, 14.018], [8.84, 7.368, 14.999], [8.561, 3.018, 14.474], [0.908, 7.893, 15.968], [2.602, 9.468, 16.9], [4.443, 1.031, 15.551], [7.512, 9.678, 15.107], [0.452, 0.755, 16.862], [6.538, 2.457, 16.454], [7.761, 4.974, 14.999], [4.018, 4.209, 11.972], [7.816, 6.443, 12.612]]}, "structure_after_r2SCAN": {"cell_angstrom": [10.5, 10.5, 30.0], "elements": "O Si Si O O Si Si O O Si O O O O O O Si Si O O O O O Si O O O O O Si O O Si Si Si O O O O O Si O Si O O Si O Si O O O O O O Si Si Si O Si O Si O O O O O Si Si Si O O O O O O O Hf O O Hf Hf O Hf O Hf O O Hf O O O Hf O O Hf O Hf O O Hf O O O O Hf O O O Hf Hf O O O Hf O Hf O Hf O O O Hf O Hf O Hf O O O Hf O O Hf O O Hf O Hf O O O Hf O O Tb Ba O O O O O Tb Ba O O Ba Ba O O Ba Ba", "tags": "01110110100100100000110011110000010110001101001101000110001101001101100012212112121121211212222111121122221221122221211121122112121112212211212211111111111111111", "positions_angstrom": [[3.617, 1.126, 7.594], [1.316, 1.792, 10.885], [0.632, 4.003, 12.818], [8.145, 1.125, 10.491], [2.63, 7.328, 5.767], [8.893, 5.973, 15.662], [3.609, 0.909, 14.024], [6.095, 4.151, 6.004], [9.861, 0.552, 14.235], [1.507, 3.139, 6.39], [9.418, 0.23, 6.221], [1.332, 7.963, 9.915], [2.141, 4.634, 6.151], [0.182, 6.115, 6.213], [6.094, 2.835, 10.383], [10.441, 2.784, 6.058], [6.279, 2.517, 6.194], [1.749, 6.162, 6.543], [7.219, 9.412, 7.073], [8.988, 1.961, 8.144], [4.177, 10.075, 13.298], [1.13, 0.804, 12.127], [2.459, 2.173, 5.493], [8.832, 9.543, 7.174], [10.396, 5.35, 15.656], [4.437, 8.648, 11.1], [9.559, 7.586, 11.174], [4.436, 1.9, 17.751], [9.32, 8.074, 6.777], [2.61, 7.685, 8.863], [4.846, 8.746, 6.534], [6.202, 2.205, 7.793], [6.778, 5.261, 6.995], [0.738, 1.09, 13.67], [9.443, 6.507, 7.149], [0.231, 1.271, 9.84], [7.227, 2.248, 12.768], [1.699, 2.822, 7.985], [9.465, 6.393, 8.78], [7.808, 2.2, 5.743], [4.985, 2.489, 16.282], [5.718, 6.268, 11.019], [3.26, 8.761, 6.31], [2.045, 0.545, 14.486], [5.09, 1.649, 5.478], [9.194, 1.832, 6.519], [2.762, 1.729, 10.112], [5.269, 9.587, 12.188], [9.324, 9.931, 8.672], [8.355, 6.143, 17.209], [3.969, 6.852, 9.176], [2.619, 8.9, 7.788], [6.53, 4.688, 8.494], [3.618, 2.223, 13.156], [6.839, 1.651, 11.344], [3.077, 2.262, 8.621], [6.088, 8.315, 7.44], [6.265, 6.781, 6.95], [10.32, 7.34, 9.883], [1.161, 3.338, 11.373], [3.602, 1.123, 5.963], [5.791, 0.422, 11.387], [8.343, 5.433, 6.65], [1.749, 6.509, 8.151], [9.592, 4.382, 12.785], [6.857, 0.915, 18.599], [5.746, 3.326, 8.871], [9.251, 0.935, 9.362], [5.142, 7.481, 10.198], [5.972, 8.356, 9.073], [3.092, 10.142, 5.46], [4.138, 3.494, 8.721], [6.627, 4.355, 18.601], [0.318, 7.911, 22.404], [0.366, 9.662, 24.359], [9.646, 9.469, 20.107], [1.732, 9.66, 22.884], [4.338, 3.85, 15.724], [6.791, 9.767, 20.811], [6.981, 2.654, 22.903], [0.443, 7.953, 20.288], [5.57, 0.908, 22.414], [7.991, 2.64, 18.082], [4.216, 2.415, 20.348], [9.573, 4.404, 23.995], [1.208, 2.736, 20.698], [8.425, 9.658, 24.424], [0.22, 4.56, 20.272], [1.373, 4.504, 18.691], [8.092, 4.403, 22.616], [1.836, 0.958, 18.959], [6.981, 6.154, 22.902], [3.168, 9.658, 24.419], [8.427, 6.158, 24.424], [1.732, 2.659, 22.882], [9.363, 1.26, 19.045], [5.641, 8.081, 20.195], [3.883, 4.564, 19.078], [9.149, 2.622, 16.553], [6.984, 9.656, 22.898], [1.564, 9.592, 20.835], [4.669, 9.834, 19.384], [5.611, 2.654, 24.375], [5.565, 4.403, 22.416], [1.731, 6.16, 22.884], [2.847, 7.911, 22.6], [9.559, 6.37, 20.268], [8.095, 7.906, 22.611], [9.571, 7.906, 23.994], [5.439, 4.157, 20.264], [6.511, 6.056, 20.692], [5.567, 7.899, 22.416], [8.426, 2.653, 24.428], [9.573, 0.907, 23.993], [5.612, 6.152, 24.375], [4.319, 10.166, 17.322], [0.315, 4.409, 22.403], [5.598, 0.954, 20.252], [9.018, 9.554, 17.155], [1.139, 7.589, 18.496], [0.368, 2.66, 24.36], [2.699, 2.781, 18.793], [6.773, 2.647, 20.749], [4.314, 4.408, 23.996], [5.61, 9.656, 24.365], [2.616, 6.205, 18.648], [1.635, 6.174, 20.74], [2.849, 0.908, 22.598], [9.06, 4.053, 19.281], [4.314, 7.907, 23.996], [4.319, 7.163, 19.093], [7.224, 7.907, 18.99], [0.426, 0.754, 20.274], [2.845, 4.412, 22.6], [0.367, 6.158, 24.361], [8.173, 9.835, 18.814], [0.32, 0.914, 22.402], [4.315, 0.906, 23.995], [2.79, 6.141, 16.676], [2.065, 2.723, 16.922], [8.098, 0.906, 22.608], [7.99, 5.888, 19.119], [3.168, 2.659, 24.411], [3.168, 6.161, 24.416], [1.985, 4.378, 15.626], [5.509, 6.242, 16.566], [5.63, 8.976, 16.594], [1.826, 4.951, 13.324], [6.446, 8.754, 12.851], [0.637, 2.735, 13.94], [8.856, 7.41, 14.911], [8.524, 3.052, 14.457], [0.911, 7.938, 15.877], [2.667, 9.511, 16.782], [4.503, 1.083, 15.424], [7.554, 9.746, 15.0], [0.493, 0.778, 16.788], [6.608, 2.492, 16.307], [7.748, 5.037, 14.931], [3.998, 4.249, 11.934], [7.824, 6.473, 12.572]]}, "notes_on_the_results": {"known_limit": "Where our DFT code holds a lanthanide's 4f shell in the core, it uses pslibrary's PAW files with an added f projector. That projector was set by agreement with VASP, so a repeat in VASP isn't wholly independent. "}, "run_times": ["melt and quench of 2 cells with the learned potential PET-MAD, 64 runs (161 atoms): 2,252 to 5,806 s each on 4 vCPUs (AMD EPYC, Intel Xeon).", "r²SCAN relaxation in our DFT code, 127 runs (161 atoms): 147 to 1,047 s each on 16 vCPUs (AMD EPYC, Intel Xeon).", "HSE06 single point in our DFT code, 4 runs (161 atoms): 501 to 868 s each on 16 vCPUs (AMD EPYC, Intel Xeon)."]}